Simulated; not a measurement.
{"formula": "Zn3BeS4", "space_group": "I-42m", "property": "Pockels effect", "method": {"name": "r²SCAN perturbation theory for χ⁽²⁾, the Raman tensors, the Born charges and the vibrations at Γ, in a clamped cell at 0 K and at low optical frequency", "program": "The DFT code, with our own scripts for combining those by Veithen, Gonze and Ghosez's formula", "known_error": "In our tests on ten bulk crystals with gaps over 1.5 eV in r²SCAN, a main entry was typically 16% from the measured one and 0.6 to 1.3 times it, but three or four times off against films of AlN and GaN, and other entries were rougher."}, "notes": ["r is in Voigt's notation, with x, y and z along a, b and c. Symmetry gives the entries that aren't listed, and all change sign in the inverted crystal.", "Each largest value is over all polarisations of the light and directions of the field. The field's sense, which isn't given, is the one that makes r positive, and its parts' signs follow that.", "A field E changes the refractive index n by −n³rE/2.", "The remaining notes are on the crystal's structure and ground state.", "The gap in r²SCAN is typically 20 to 30% too narrow, by our tests."], "structure": {"cell": {"a": 5.262, "c": 10.485}, "sites": [["Zn", "2a", 0, 0, 0], ["Zn", "4d", 0, 0.5, 0.25], ["Be", "2b", 0, 0, 0.5], ["S", "8i", 0.2329, 0.2329, 0.382]], "relaxed_in": "r²SCAN", "starting_structure": "a calculated one from the Alexandria database"}, "values": {"largest_r_pm_per_V": 1.48, "largest_n3r_pm_per_V": 18.2, "largest_n3r_over_the_permittivity_along_the_field_pm_per_V": 2.19, "of_the_largest_r": {"light_polarised": "at θ = 55° from z and φ = 45° from x", "field": "at θ = 55° from z and φ = 45° from x", "electrons_part_pm_per_V": 1.22, "ions_part_pm_per_V": 0.26, "clamped_permittivity_along_the_field": 8.31, "vibrations_that_give_most": [{"frequency_cm-1": 246, "part_pm_per_V": 0.25, "kinetic_energy": "47% on S and 47% on Zn"}, {"frequency_cm-1": 261, "part_pm_per_V": 0.11, "kinetic_energy": "51% on Zn and 46% on S"}, {"frequency_cm-1": 314, "part_pm_per_V": -0.1, "kinetic_energy": "85% on S and 15% on Zn"}]}, "r_pm_per_V": {"r41": 1.28, "r63": 1.28}, "electrons_parts_pm_per_V": {"r41": 1.05, "r63": 1.05}, "ions_parts_pm_per_V": {"r41": 0.23, "r63": 0.23}, "refractive_indices_for_light_polarised": {"across c": 2.311, "along c": 2.303}}, "ground_state": {"method": "r²SCAN", "program": "dft", "energy_above_hull_meV_per_atom": 12, "magnetic_order": "none"}, "notes_on_the_results": {"notes": ["The electrons' response keeps r²SCAN's own gap, which is about 3.4 eV on its k-mesh, though a mesh can miss the band edges. The cell is clamped, as above its acoustic resonances, so the part that a piezoelectric strain adds is left out.", "The product n³r is largest for about the same light and field as r.", "The ratio of n³r to the clamped permittivity along the field is largest for about the same light and field as r."]}, "run_times": {"this_property": ["r²SCAN DFPT Raman tensors and χ⁽²⁾ with their ground state (8 atoms, 3×3×3 k-mesh, 7×7×7 k-mesh for the density and further k-points of its own for the field's response): 37 s on 16 vCPUs (AMD EPYC).", "r²SCAN DFPT Γ-point phonons, permittivity and Born charges with their ground state (8 atoms, 75 k-points, 75-point k-mesh for the density and further k-points of its own for the field's response): 39 s on 4 vCPUs (AMD EPYC).", "Together these used 12 vCPU-minutes."]}}